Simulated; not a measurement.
{"material": "amorphous Si₀.₈Ga₀.₂O₁.₃₈N₀.₃₅ on Ga₂AsSb", "family": "amorphous insulators on silicon, germanium and other cubic channels", "design": {"channel": "Ga2AsSb", "host": "Si", "guest": "Ga", "share": 0.2, "nitrogen": 0.2}, "what": "one periodic stack of amorphous Si₀.₈Ga₀.₂O₁.₃₈N₀.₃₅ and Ga₂AsSb(001), with two interfaces", "formula": "Ga60As20N22O93Sb20Si48", "method": "A stack is periodic, with two abrupt interfaces on Ga₂AsSb(001), and has no native oxide, interlayer, hydrogen or fixed charge. Both of the channel's faces end in Ga. The insulator has just enough extra anions to take the electrons of the faces' cut bonds. The channel is an unstrained, ordered cell of eight atoms, and not a random alloy. The insulator was melted and quenched between the faces by the learned potential PET-MAD, with every mass set to 25 u, under restraints that keep the channel whole, its back bonds free of anions, the anions apart and the film unpolarised. Then r²SCAN relaxed it for up to about eight steps at one k-point, with the channel's inner planes held, and lined up the two sides by the potentials at their atoms. The insulator's edges are medians over 6 cells of the glass alone, which PET-MAD quenched and r²SCAN relaxed. They are from PBE0 with 1/ε∞ of exact exchange, in one snapshot of PET-MAD's zero-point and 300 K vibrations. The channel's edges are HSE06's at r²SCAN's lattice, with the valence edge raised as spin–orbit coupling raises r²SCAN's. The code is our DFT code, but for the channel's lattice and spin–orbit shift and the glass's ε∞, which are VASP's.", "check_against_measurements": {"summary": "This method failed its check, against internal photoemission from one group on 12 channels and photoemission from seven groups on silicon. Between channels, a change in the insulator's conduction edge over the channel's valence edge was 0.68 eV off (root mean square), where 0.5 was allowed and predicting no change gives 0.70. A change of insulator was 0.69 eV off for electrons, against 0.64, and 0.87 for holes, against 0.92. Without silica, both were about twice as far off as predicting no change. Against internal photoemission, the conduction edges of insulators other than silica lay 0.5 eV too low on silicon, on average, and 0.5 eV too high on germanium. Barriers for holes were 0.7 eV too high on average, and Al₂O₃'s and HfO₂'s on silicon 0.9 to 2.3 eV too high. Nine of the alloy channels weren't compared, SiGe among them. The channel's gap, which the barrier for electrons subtracts, is unchecked, as are the density, the permittivity and the bonds.", "properties": {}}, "caveats": ["The potential feels no long-range field, and it sets where the ions near the interface end up, and so the interface's dipole. Melting eight pairs again in r²SCAN moved their mean barriers by up to 0.7 eV, and the standard errors leave that out.", "A stack has a gap if r²SCAN gives it over 0.3 eV at its one k-point. The others are averaged in, and the mean is unsound if they are the majority.", "By our own rule, a cell is partly crystallised if its cations' strongest Bragg peak is over half a perfect crystal's. Glassy ones have 0.15 to 0.4 of it, and some lie between.", "The hybrid's gaps of these glasses can miss those of real films by about 2 eV either way. Silica's is 9.9 eV against a measured 8.9 (Afanas'ev and Stesmans, 2000)."], "this_stack": {"electron_barrier_ev": 3.808, "hole_barrier_ev": 2.575, "r2scan_gap_at_one_k_point_ev": 0.736}, "mean_of_all_stacks": {"electron_barrier_ev": 2.849, "hole_barrier_ev": 3.535, "percent_with_a_gap": 90.0}, "partly_crystallised": false, "strongest_bragg_peak_of_the_cations": 0.153, "mean_atom_of_the_channel_faces": {"bonds_to_insulator_anions": 1.875, "bonds_to_insulator_cations": 0.25, "bonds_along_the_face": 0.0, "share_with_under_four_bonds": 0.188}, "largest_force_left_ev_angstrom": 0.085, "quench_ps": 14.1, "structure_from_learned_potential": {"lattice_angstrom": [[11.814, 0.0, 0.0], [0.0, 11.814, 0.0], [0.0, 0.0, 33.7]], "sites_fractional": [["Ga", 0.0077, 0.9292, 0.4299], ["Ga", 0.2875, 0.3025, 0.4617], ["Ga", 0.0259, 0.5182, 0.4223], ["Ga", 0.2377, 0.728, 0.4159], ["Ga", 0.5183, 0.0168, 0.4403], ["Ga", 0.7747, 0.2852, 0.432], ["Ga", 0.5148, 0.4409, 0.4387], ["Ga", 0.7665, 0.7657, 0.4348], ["As", 0.1495, 0.3705, 0.3984], ["Sb", 0.3683, 0.1375, 0.3992], ["As", 0.1388, 0.8719, 0.3814], ["Sb", 0.4005, 0.6024, 0.3966], ["As", 0.6398, 0.3759, 0.3867], ["Sb", 0.8912, 0.1152, 0.401], ["As", 0.628, 0.88, 0.3982], ["Sb", 0.8682, 0.6274, 0.3873], ["Ga", 0.0197, 0.2522, 0.354], ["Ga", 0.2572, 0.0182, 0.3481], ["Ga", 0.007, 0.7457, 0.3456], ["Ga", 0.245, 0.5007, 0.3507], ["Ga", 0.507, 0.2416, 0.3508], ["Ga", 0.743, 0.0054, 0.3528], ["Ga", 0.5132, 0.7513, 0.3522], ["Ga", 0.7406, 0.5046, 0.3453], ["As", 0.125, 0.125, 0.3067], ["Sb", 0.375, 0.375, 0.3067], ["As", 0.125, 0.625, 0.3067], ["Sb", 0.375, 0.875, 0.3067], ["As", 0.625, 0.125, 0.3067], ["Sb", 0.875, 0.375, 0.3067], ["As", 0.625, 0.625, 0.3067], ["Sb", 0.875, 0.875, 0.3067], ["Ga", 0.0087, 0.0, 0.2629], ["Ga", 0.2413, 0.25, 0.2629], ["Ga", 0.0087, 0.5, 0.2629], ["Ga", 0.2413, 0.75, 0.2629], ["Ga", 0.5087, 0.0, 0.2629], ["Ga", 0.7413, 0.25, 0.2629], ["Ga", 0.5087, 0.5, 0.2629], ["Ga", 0.7413, 0.75, 0.2629], ["As", 0.125, 0.375, 0.2191], ["Sb", 0.375, 0.125, 0.2191], ["As", 0.125, 0.875, 0.2191], ["Sb", 0.375, 0.625, 0.2191], ["As", 0.625, 0.375, 0.2191], ["Sb", 0.875, 0.125, 0.2191], ["As", 0.625, 0.875, 0.2191], ["Sb", 0.875, 0.625, 0.2191], ["Ga", 0.0087, 0.25, 0.1753], ["Ga", 0.2413, 0.0, 0.1753], ["Ga", 0.0087, 0.75, 0.1753], ["Ga", 0.2413, 0.5, 0.1753], ["Ga", 0.5087, 0.25, 0.1753], ["Ga", 0.7413, 0.0, 0.1753], ["Ga", 0.5087, 0.75, 0.1753], ["Ga", 0.7413, 0.5, 0.1753], ["As", 0.125, 0.125, 0.1315], ["Sb", 0.375, 0.375, 0.1315], ["As", 0.125, 0.625, 0.1315], ["Sb", 0.375, 0.875, 0.1315], ["As", 0.625, 0.125, 0.1315], ["Sb", 0.875, 0.375, 0.1315], ["As", 0.625, 0.625, 0.1315], ["Sb", 0.875, 0.875, 0.1315], ["Ga", 0.0051, 0.0003, 0.0875], ["Ga", 0.2571, 0.236, 0.0865], ["Ga", 0.0095, 0.502, 0.0883], ["Ga", 0.2381, 0.7529, 0.0869], ["Ga", 0.5077, 0.9988, 0.0853], ["Ga", 0.7396, 0.2477, 0.0874], ["Ga", 0.5027, 0.5032, 0.0843], ["Ga", 0.7363, 0.7551, 0.0872], ["As", 0.132, 0.3664, 0.0494], ["Sb", 0.3781, 0.1154, 0.0326], ["As", 0.1168, 0.8787, 0.0421], ["Sb", 0.3588, 0.6321, 0.0375], ["As", 0.6298, 0.3741, 0.044], ["Sb", 0.8541, 0.1025, 0.0427], ["As", 0.6378, 0.8902, 0.0433], ["Sb", 0.88, 0.635, 0.0442], ["Ga", 0.0002, 0.2447, 0.0145], ["Ga", 0.1968, 0.0159, 0.9931], ["Ga", 0.0143, 0.7445, 0.9943], ["Ga", 0.1854, 0.5072, 0.9984], ["Ga", 0.5457, 0.2367, 0.9951], ["Ga", 0.7701, 0.0138, 0.971], ["Ga", 0.4957, 0.7949, 0.0044], ["Ga", 0.7387, 0.5158, 0.0032], ["O", 0.5008, 0.1912, 0.5606], ["O", 0.6997, 0.6379, 0.8092], ["N", 0.1155, 0.698, 0.7862], ["O", 0.7217, 0.4301, 0.6504], ["Si", 0.5847, 0.2988, 0.5548], ["O", 0.6876, 0.3088, 0.5849], ["N", 0.5989, 0.4797, 0.9213], ["N", 0.9347, 0.6638, 0.6454], ["Si", 0.5183, 0.0613, 0.544], ["O", 0.0124, 0.3999, 0.5281], ["O", 0.9505, 0.7326, 0.7341], ["N", 0.2194, 0.4591, 0.5718], ["Ga", 0.2858, 0.0063, 0.7443], ["O", 0.3945, 0.8747, 0.8861], ["O", 0.6291, 0.3713, 0.715], ["O", 0.6717, 0.1619, 0.9685], ["O", 0.9852, 0.5537, 0.4778], ["Si", 0.0809, 0.6731, 0.7373], ["O", 0.4479, 0.1314, 0.8364], ["Ga", 0.8055, 0.383, 0.7376], ["O", 0.0033, 0.471, 0.9109], ["N", 0.7586, 0.7823, 0.6715], ["O", 0.7204, 0.6825, 0.4761], ["Ga", 0.5092, 0.8714, 0.6747], ["Si", 0.4631, 0.6581, 0.6509], ["O", 0.2188, 0.538, 0.9445], ["N", 0.8302, 0.0201, 0.8528], ["Si", 0.3437, 0.0509, 0.6533], ["N", 0.2802, 0.8553, 0.7539], ["Si", 0.5746, 0.6052, 0.9454], ["O", 0.9155, 0.6399, 0.8271], ["Si", 0.7397, 0.4596, 0.911], ["Si", 0.6957, 0.8232, 0.9089], ["Si", 0.0774, 0.4053, 0.572], ["O", 0.9053, 0.1194, 0.7684], ["Si", 0.5139, 0.3618, 0.7432], ["O", 0.0883, 0.1368, 0.9784], ["Si", 0.1827, 0.2182, 0.7707], ["Si", 0.3391, 0.5653, 0.9228], ["O", 0.8229, 0.719, 0.5429], ["O", 0.3368, 0.3968, 0.6388], ["O", 0.8892, 0.8501, 0.802], ["O", 0.1183, 0.6129, 0.8611], ["Si", 0.2738, 0.5036, 0.619], ["Si", 0.4156, 0.3064, 0.662], ["N", 0.0644, 0.7377, 0.9425], ["Si", 0.5631, 0.211, 0.4782], ["O", 0.3822, 0.4509, 0.9023], ["N", 0.5375, 0.5623, 0.6744], ["O", 0.1758, 0.8367, 0.8795], ["N", 0.3067, 0.1455, 0.7693], ["Si", 0.4385, 0.1442, 0.7891], ["O", 0.2796, 0.0006, 0.6911], ["O", 0.0709, 0.279, 0.5893], ["O", 0.7731, 0.2127, 0.6433], ["Si", 0.7302, 0.8976, 0.6982], ["O", 0.3204, 0.7614, 0.8266], ["Ga", 0.8959, 0.8294, 0.5141], ["O", 0.6229, 0.7091, 0.9195], ["O", 0.6209, 0.614, 0.5436], ["N", 0.1572, 0.0616, 0.5482], ["N", 0.7664, 0.7874, 0.8654], ["O", 0.0074, 0.1761, 0.51], ["O", 0.1255, 0.2139, 0.8137], ["O", 0.4376, 0.6129, 0.9517], ["O", 0.5245, 0.4797, 0.7681], ["Si", 0.9118, 0.4475, 0.5006], ["O", 0.2895, 0.2069, 0.8844], ["O", 0.3993, 0.9954, 0.5525], ["O", 0.4632, 0.8845, 0.9614], ["O", 0.9567, 0.3619, 0.737], ["Si", 0.1445, 0.7488, 0.5493], ["O", 0.5078, 0.2543, 0.7728], ["O", 0.3671, 0.6067, 0.6197], ["Si", 0.1291, 0.1046, 0.5018], ["O", 0.6451, 0.0237, 0.5611], ["O", 0.4649, 0.328, 0.9621], ["O", 0.2247, 0.1726, 0.4785], ["O", 0.161, 0.7291, 0.7032], ["N", 0.0313, 0.1438, 0.8929], ["Si", 0.0474, 0.6078, 0.8211], ["O", 0.681, 0.0882, 0.7658], ["Si", 0.9214, 0.0364, 0.8886], ["Ga", 0.1531, 0.1855, 0.8642], ["O", 0.8715, 0.1088, 0.5755], ["Si", 0.6465, 0.4885, 0.6862], ["Si", 0.0807, 0.6571, 0.4883], ["O", 0.1178, 0.6552, 0.4403], ["O", 0.7635, 0.3027, 0.7826], ["O", 0.5453, 0.2933, 0.6437], ["O", 0.3135, 0.6547, 0.7533], ["Si", 0.7864, 0.0036, 0.564], ["Si", 0.0455, 0.6063, 0.6208], ["O", 0.1731, 0.3485, 0.7544], ["Si", 0.8113, 0.1319, 0.6793], ["N", 0.9449, 0.2934, 0.9607], ["O", 0.0259, 0.9446, 0.7446], ["O", 0.5569, 0.5101, 0.4823], ["Ga", 0.0213, 0.147, 0.5694], ["O", 0.4565, 0.2989, 0.4621], ["Si", 0.7894, 0.6533, 0.8459], ["O", 0.7747, 0.5492, 0.8767], ["Si", 0.2665, 0.9813, 0.5688], ["O", 0.7636, 0.873, 0.9475], ["N", 0.044, 0.7777, 0.512], ["N", 0.1891, 0.6338, 0.5191], ["Si", 0.4918, 0.3804, 0.9191], ["N", 0.8115, 0.4821, 0.9548], ["Si", 0.7812, 0.1774, 0.765], ["O", 0.2672, 0.4321, 0.49], ["Ga", 0.9076, 0.0724, 0.4878], ["Si", 0.6105, 0.969, 0.7661], ["Ga", 0.7859, 0.2346, 0.9391], ["O", 0.9421, 0.0958, 0.6896], ["O", 0.447, 0.0717, 0.9139], ["O", 0.0281, 0.509, 0.9863], ["O", 0.3846, 0.7495, 0.6836], ["Ga", 0.6534, 0.5609, 0.7685], ["O", 0.8976, 0.8394, 0.452], ["O", 0.4688, 0.9988, 0.6492], ["N", 0.5218, 0.0786, 0.492], ["N", 0.8709, 0.0938, 0.935], ["O", 0.0895, 0.7074, 0.5904], ["O", 0.2348, 0.8489, 0.5573], ["O", 0.046, 0.4826, 0.7997], ["O", 0.7582, 0.3282, 0.8983], ["Ga", 0.8417, 0.7824, 0.6251], ["O", 0.7795, 0.2149, 0.7166], ["O", 0.9888, 0.9224, 0.9031], ["O", 0.3524, 0.1878, 0.6547], ["O", 0.6231, 0.6188, 0.9899], ["O", 0.3157, 0.6655, 0.8931], ["O", 0.5134, 0.4138, 0.5536], ["Si", 0.7407, 0.6323, 0.5205], ["Ga", 0.8441, 0.6608, 0.6929], ["Si", 0.2711, 0.5173, 0.5285], ["O", 0.482, 0.0201, 0.7722], ["Si", 0.1025, 0.8633, 0.9196], ["O", 0.183, 0.944, 0.9461], ["O", 0.5067, 0.2766, 0.8883], ["Si", 0.5218, 0.53, 0.5282], ["O", 0.1604, 0.5529, 0.6415], ["O", 0.0001, 0.4987, 0.5945], ["Si", 0.0013, 0.1675, 0.9412], ["N", 0.7527, 0.5414, 0.7208], ["O", 0.2665, 0.0119, 0.6151], ["O", 0.1128, 0.1415, 0.738], ["O", 0.8026, 0.5066, 0.5194], ["O", 0.5306, 0.7672, 0.6343], ["O", 0.648, 0.1875, 0.4413], ["N", 0.6014, 0.897, 0.7208], ["Si", 0.3006, 0.7865, 0.8728], ["Si", 0.7874, 0.9006, 0.832], ["O", 0.4189, 0.3415, 0.7088], ["O", 0.6383, 0.28, 0.5102], ["O", 0.6033, 0.9225, 0.8995], ["O", 0.7421, 0.0159, 0.6724], ["O", 0.3948, 0.5777, 0.5316], ["Ga", 0.0845, 0.6019, 0.9136], ["Si", 0.6798, 0.3087, 0.6329], ["Si", 0.4208, 0.1705, 0.8814], ["Si", 0.2913, 0.7516, 0.7186], ["Si", 0.4766, 0.9373, 0.9173], ["Si", 0.0616, 0.4303, 0.7556], ["O", 0.875, 0.3678, 0.4632], ["O", 0.0694, 0.5415, 0.7261], ["O", 0.8192, 0.9118, 0.734], ["O", 0.8231, 0.898, 0.5916], ["Si", 0.2559, 0.7441, 0.7863], ["O", 0.6714, 0.9027, 0.8027], ["Si", 0.9504, 0.4408, 0.9536], ["N", 0.8249, 0.9698, 0.5153], ["Si", 0.9939, 0.0774, 0.7347], ["Si", 0.9244, 0.8585, 0.757], ["O", 0.0661, 0.0089, 0.4724]]}, "structure_after_r2scan": {"lattice_angstrom": [[11.814, 0.0, 0.0], [0.0, 11.814, 0.0], [0.0, 0.0, 33.7]], "sites_fractional": [["Ga", 0.003, 0.9314, 0.4332], ["Ga", 0.2819, 0.3061, 0.4647], ["Ga", 0.0228, 0.5204, 0.425], ["Ga", 0.2344, 0.7307, 0.4191], ["Ga", 0.5242, 0.0238, 0.442], ["Ga", 0.7696, 0.2843, 0.4345], ["Ga", 0.5078, 0.4436, 0.4409], ["Ga", 0.7638, 0.7662, 0.436], ["As", 0.147, 0.3747, 0.4007], ["Sb", 0.3686, 0.1384, 0.4004], ["As", 0.1352, 0.8743, 0.3837], ["Sb", 0.3965, 0.6048, 0.3977], ["As", 0.6366, 0.3772, 0.389], ["Sb", 0.8887, 0.1174, 0.4021], ["As", 0.6278, 0.883, 0.399], ["Sb", 0.8677, 0.6281, 0.3886], ["Ga", 0.0187, 0.2526, 0.3548], ["Ga", 0.2575, 0.018, 0.3488], ["Ga", 0.007, 0.7455, 0.3464], ["Ga", 0.2429, 0.5011, 0.3512], ["Ga", 0.5068, 0.2417, 0.3515], ["Ga", 0.7433, 0.0066, 0.3533], ["Ga", 0.5133, 0.7523, 0.3528], ["Ga", 0.7401, 0.5037, 0.3462], ["As", 0.125, 0.125, 0.3067], ["Sb", 0.375, 0.375, 0.3067], ["As", 0.125, 0.625, 0.3067], ["Sb", 0.375, 0.875, 0.3067], ["As", 0.625, 0.125, 0.3067], ["Sb", 0.875, 0.375, 0.3067], ["As", 0.625, 0.625, 0.3067], ["Sb", 0.875, 0.875, 0.3067], ["Ga", 0.0087, 0.0, 0.2629], ["Ga", 0.2413, 0.25, 0.2629], ["Ga", 0.0087, 0.5, 0.2629], ["Ga", 0.2413, 0.75, 0.2629], ["Ga", 0.5087, 0.0, 0.2629], ["Ga", 0.7413, 0.25, 0.2629], ["Ga", 0.5087, 0.5, 0.2629], ["Ga", 0.7413, 0.75, 0.2629], ["As", 0.125, 0.375, 0.2191], ["Sb", 0.375, 0.125, 0.2191], ["As", 0.125, 0.875, 0.2191], ["Sb", 0.375, 0.625, 0.2191], ["As", 0.625, 0.375, 0.2191], ["Sb", 0.875, 0.125, 0.2191], ["As", 0.625, 0.875, 0.2191], ["Sb", 0.875, 0.625, 0.2191], ["Ga", 0.0087, 0.25, 0.1753], ["Ga", 0.2413, 0.0, 0.1753], ["Ga", 0.0087, 0.75, 0.1753], ["Ga", 0.2413, 0.5, 0.1753], ["Ga", 0.5087, 0.25, 0.1753], ["Ga", 0.7413, 0.0, 0.1753], ["Ga", 0.5087, 0.75, 0.1753], ["Ga", 0.7413, 0.5, 0.1753], ["As", 0.125, 0.125, 0.1315], ["Sb", 0.375, 0.375, 0.1315], ["As", 0.125, 0.625, 0.1315], ["Sb", 0.375, 0.875, 0.1315], ["As", 0.625, 0.125, 0.1315], ["Sb", 0.875, 0.375, 0.1315], ["As", 0.625, 0.625, 0.1315], ["Sb", 0.875, 0.875, 0.1315], ["Ga", 0.0053, 0.999, 0.0879], ["Ga", 0.2573, 0.235, 0.087], ["Ga", 0.0089, 0.5031, 0.0891], ["Ga", 0.2362, 0.7533, 0.0871], ["Ga", 0.5052, 0.0007, 0.0848], ["Ga", 0.7377, 0.2482, 0.0882], ["Ga", 0.5016, 0.5052, 0.0844], ["Ga", 0.7338, 0.7575, 0.0872], ["As", 0.1301, 0.3659, 0.0516], ["Sb", 0.3726, 0.1153, 0.0327], ["As", 0.1122, 0.8741, 0.043], ["Sb", 0.355, 0.6314, 0.0384], ["As", 0.6255, 0.3724, 0.0456], ["Sb", 0.8525, 0.1028, 0.0449], ["As", 0.6341, 0.8908, 0.0427], ["Sb", 0.8764, 0.6331, 0.0462], ["Ga", 0.9981, 0.2453, 0.0174], ["Ga", 0.1908, 0.0127, 0.9948], ["Ga", 0.0085, 0.7342, 0.995], ["Ga", 0.184, 0.5036, 0.0006], ["Ga", 0.5363, 0.2399, 0.9965], ["Ga", 0.7624, 0.0158, 0.9751], ["Ga", 0.4812, 0.8009, 0.0056], ["Ga", 0.737, 0.511, 0.0061], ["O", 0.4954, 0.1953, 0.5627], ["O", 0.7107, 0.6377, 0.8103], ["N", 0.1097, 0.7011, 0.7899], ["O", 0.7107, 0.4364, 0.6529], ["Si", 0.5789, 0.3029, 0.5569], ["O", 0.6802, 0.3125, 0.5877], ["N", 0.5971, 0.4791, 0.9265], ["N", 0.9298, 0.6711, 0.6492], ["Si", 0.5125, 0.0645, 0.5466], ["O", 0.0036, 0.4061, 0.5317], ["O", 0.9407, 0.7374, 0.7387], ["N", 0.2111, 0.464, 0.5757], ["Ga", 0.2785, 0.0112, 0.7477], ["O", 0.3802, 0.887, 0.8876], ["O", 0.6226, 0.3778, 0.7186], ["O", 0.6663, 0.1659, 0.9726], ["O", 0.9793, 0.5566, 0.4802], ["Si", 0.0718, 0.6795, 0.7409], ["O", 0.4358, 0.1366, 0.8394], ["Ga", 0.7946, 0.3872, 0.7397], ["O", 0.0038, 0.4682, 0.914], ["N", 0.7518, 0.787, 0.6755], ["O", 0.7109, 0.6852, 0.477], ["Ga", 0.5012, 0.8769, 0.6779], ["Si", 0.4549, 0.6634, 0.655], ["O", 0.2173, 0.5359, 0.9475], ["N", 0.8177, 0.0198, 0.8583], ["Si", 0.3354, 0.0556, 0.6567], ["N", 0.2751, 0.8601, 0.7589], ["Si", 0.5718, 0.6037, 0.9507], ["O", 0.921, 0.6507, 0.8387], ["Si", 0.7371, 0.4613, 0.9141], ["Si", 0.686, 0.8254, 0.9128], ["Si", 0.0689, 0.4101, 0.5756], ["O", 0.8963, 0.1259, 0.7723], ["Si", 0.507, 0.3681, 0.7467], ["O", 0.0825, 0.1337, 0.9821], ["Si", 0.1732, 0.2247, 0.7733], ["Si", 0.3363, 0.5712, 0.9263], ["O", 0.8147, 0.7224, 0.5438], ["O", 0.3271, 0.4024, 0.6433], ["O", 0.8774, 0.8527, 0.8058], ["O", 0.1272, 0.6023, 0.8623], ["Si", 0.2656, 0.509, 0.6227], ["Si", 0.4067, 0.3115, 0.6657], ["N", 0.0609, 0.7328, 0.9439], ["Si", 0.5561, 0.214, 0.481], ["O", 0.382, 0.4621, 0.9033], ["N", 0.5265, 0.569, 0.6806], ["O", 0.164, 0.8384, 0.8803], ["N", 0.2972, 0.1519, 0.7726], ["Si", 0.4293, 0.1508, 0.7919], ["O", 0.2723, 0.003, 0.6946], ["O", 0.0604, 0.2841, 0.5931], ["O", 0.7635, 0.2195, 0.6472], ["Si", 0.7213, 0.9021, 0.7017], ["O", 0.3155, 0.7522, 0.8308], ["Ga", 0.8888, 0.8321, 0.5156], ["O", 0.6155, 0.7124, 0.9266], ["O", 0.6134, 0.6185, 0.5454], ["N", 0.1514, 0.0679, 0.5516], ["N", 0.7543, 0.7891, 0.8694], ["O", 0.0017, 0.1806, 0.513], ["O", 0.1173, 0.2207, 0.8169], ["O", 0.4344, 0.6104, 0.957], ["O", 0.5208, 0.484, 0.7728], ["Si", 0.9047, 0.4508, 0.503], ["O", 0.2796, 0.2121, 0.8889], ["O", 0.3937, 0.9996, 0.5565], ["O", 0.4463, 0.8941, 0.9643], ["O", 0.9454, 0.3668, 0.7385], ["Si", 0.1377, 0.7528, 0.552], ["O", 0.5002, 0.261, 0.7767], ["O", 0.3596, 0.6112, 0.624], ["Si", 0.1236, 0.1085, 0.5048], ["O", 0.6386, 0.0272, 0.5644], ["O", 0.4545, 0.3345, 0.9648], ["O", 0.2184, 0.1761, 0.4811], ["O", 0.1518, 0.7381, 0.7075], ["N", 0.0262, 0.1407, 0.8965], ["Si", 0.0452, 0.6096, 0.8245], ["O", 0.6734, 0.0922, 0.773], ["Si", 0.9134, 0.0353, 0.8924], ["Ga", 0.1444, 0.1897, 0.8669], ["O", 0.866, 0.1108, 0.5793], ["Si", 0.6384, 0.4955, 0.6891], ["Si", 0.0749, 0.6604, 0.491], ["O", 0.1143, 0.6577, 0.4433], ["O", 0.7556, 0.3091, 0.7857], ["O", 0.5362, 0.2983, 0.6472], ["O", 0.3072, 0.6593, 0.7559], ["Si", 0.7799, 0.007, 0.5668], ["Si", 0.0385, 0.6117, 0.624], ["O", 0.1614, 0.3556, 0.758], ["Si", 0.8008, 0.136, 0.6824], ["N", 0.9445, 0.2943, 0.9647], ["O", 0.0153, 0.9503, 0.7494], ["O", 0.5458, 0.5139, 0.4847], ["Ga", 0.0149, 0.152, 0.5722], ["O", 0.451, 0.3022, 0.4653], ["Si", 0.7875, 0.657, 0.8499], ["O", 0.7672, 0.5529, 0.8805], ["Si", 0.26, 0.9864, 0.5719], ["O", 0.7539, 0.8762, 0.9516], ["N", 0.0377, 0.781, 0.5147], ["N", 0.182, 0.6367, 0.5224], ["Si", 0.4859, 0.3857, 0.9215], ["N", 0.8113, 0.4836, 0.9578], ["Si", 0.7715, 0.1828, 0.7686], ["O", 0.2594, 0.433, 0.4943], ["Ga", 0.9032, 0.0762, 0.4911], ["Si", 0.6013, 0.9741, 0.7698], ["Ga", 0.7796, 0.2331, 0.9408], ["O", 0.9317, 0.1011, 0.6934], ["O", 0.4399, 0.0796, 0.9174], ["O", 0.0265, 0.5109, 0.9896], ["O", 0.3762, 0.7565, 0.6872], ["Ga", 0.6482, 0.5674, 0.7705], ["O", 0.8925, 0.841, 0.4547], ["O", 0.4613, 0.0055, 0.6533], ["N", 0.5163, 0.0814, 0.4948], ["N", 0.8654, 0.0943, 0.9395], ["O", 0.0829, 0.7116, 0.5932], ["O", 0.227, 0.854, 0.5607], ["O", 0.0272, 0.4886, 0.8015], ["O", 0.756, 0.3302, 0.9014], ["Ga", 0.8354, 0.788, 0.629], ["O", 0.7659, 0.2155, 0.7203], ["O", 0.9778, 0.9207, 0.9083], ["O", 0.3433, 0.1924, 0.6597], ["O", 0.6197, 0.6118, 0.9954], ["O", 0.3074, 0.6826, 0.9027], ["O", 0.5082, 0.4181, 0.5563], ["Si", 0.7322, 0.636, 0.5215], ["Ga", 0.8368, 0.6643, 0.6957], ["Si", 0.2635, 0.5201, 0.5321], ["O", 0.4731, 0.0267, 0.7756], ["Si", 0.0939, 0.8608, 0.9214], ["O", 0.1756, 0.9382, 0.9487], ["O", 0.4993, 0.2808, 0.8914], ["Si", 0.5138, 0.5342, 0.5307], ["O", 0.153, 0.5588, 0.6453], ["O", 0.9924, 0.5025, 0.5989], ["Si", 0.9964, 0.1674, 0.9445], ["N", 0.746, 0.5465, 0.7235], ["O", 0.2591, 0.0165, 0.6184], ["O", 0.1027, 0.1464, 0.7416], ["O", 0.7944, 0.5103, 0.521], ["O", 0.5242, 0.771, 0.6383], ["O", 0.6416, 0.1861, 0.4443], ["N", 0.5927, 0.9022, 0.7247], ["Si", 0.2914, 0.7918, 0.8753], ["Si", 0.7751, 0.9028, 0.8356], ["O", 0.4119, 0.3472, 0.7126], ["O", 0.633, 0.2837, 0.5124], ["O", 0.5915, 0.923, 0.904], ["O", 0.7328, 0.0196, 0.6756], ["O", 0.387, 0.5808, 0.536], ["Ga", 0.0848, 0.5989, 0.9138], ["Si", 0.6701, 0.3144, 0.6356], ["Si", 0.4113, 0.1766, 0.8842], ["Si", 0.2831, 0.7588, 0.7221], ["Si", 0.4641, 0.9441, 0.9196], ["Si", 0.0489, 0.436, 0.7574], ["O", 0.8685, 0.3668, 0.4668], ["O", 0.0598, 0.5484, 0.729], ["O", 0.8084, 0.9182, 0.7381], ["O", 0.8144, 0.9002, 0.5943], ["Si", 0.2507, 0.7459, 0.7896], ["O", 0.6584, 0.9048, 0.8068], ["Si", 0.9495, 0.4412, 0.9563], ["N", 0.8196, 0.9736, 0.5183], ["Si", 0.9837, 0.0828, 0.7383], ["Si", 0.9135, 0.8638, 0.7607], ["O", 0.0591, 0.0117, 0.4761]]}, "definitions": "The barrier for holes is the channel's valence edge less the insulator's, and that for electrons is the insulator's conduction edge less the channel's. By our own rule, the glass's valence edge passes over one filled level for every 20 anions, which in oxides usually puts it 0.2 to 0.7 eV under the highest, and with nitrogen can put it further. Its conduction edge passes over up to as many empty levels that are spread over fewer than ten atoms.", "run_times": ["r²SCAN and HSE06 on the channel's crystal in our DFT code (8 atoms): 91 s on 16 vCPUs (AMD EPYC).", "melt, quench and vibrations of the glass with PET-MAD, 6 runs (120 atoms): 1,147 to 1,505 s each on 4 vCPUs (Intel Xeon).", "r²SCAN relaxation of the glass in our DFT code, 6 runs (120 atoms): 167 to 395 s each on 16 vCPUs (AMD EPYC).", "levels of the glass in our DFT code, once with HSE06 and twice with dielectric-dependent PBE0, 6 runs (120 atoms): 233 to 493 s each on 16 vCPUs (AMD EPYC, Intel Xeon).", "melt and quench of the insulator on the channel with PET-MAD, 10 runs (263 atoms): 577 to 1,723 s each on 16 vCPUs (AMD EPYC, Intel Xeon).", "r²SCAN relaxation of the stack in our DFT code, 10 runs (263 atoms): 332 to 849 s each on 16 vCPUs (Intel Xeon)."]}